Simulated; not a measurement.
{"formula": "La2O2(CO3)", "space_group": "Cmcm", "property": "band gap under pressure", "method": {"name": "r²SCAN, from cells of slightly less and more volume with the shape and atoms relaxed, at 0 K", "program": "dft", "known_error": "In our tests of r²SCAN on nine mostly stiff crystals without moments, the gap's dE/d ln V was on average 1.0 eV from the measured one and its dE/dP 7 meV per GPa, though a soft crystal's error per GPa can be many times that."}, "notes": ["The remaining notes are on the crystal's structure and ground state.", "The gap in r²SCAN is typically 20 to 30% too narrow, by our tests."], "values": {"gap_slope_with_pressure_meV_per_GPa": 13.4, "gap_slope_with_log_volume_eV": -1.5, "least_direct_gap_slope_with_log_volume_eV": -1.48, "hydrostatic_bulk_modulus_GPa": 113}, "structure": {"cell": {"a": 4.017, "b": 7.178, "c": 15.992}, "sites": [["La", "8f", 0, 0.1657, 0.0953], ["C", "4c", 0, 0.4273, 0.25], ["O", "4c", 0, 0.2497, 0.25], ["O", "8f", 0, 0.1652, 0.5569], ["O", "8f", 0, 0.4872, 0.679]], "relaxed_in": "r²SCAN", "starting_structure": "a guess, made by putting other elements into another crystal's structure, and relaxing or resizing it with learned potentials"}, "ground_state": {"method": "r²SCAN", "program": "dft", "energy_above_hull_meV_per_atom": 22, "band_gap_eV": 4.31, "magnetic_order": "none"}, "notes_on_the_results": {"notes": ["With 2% less and more volume (steps of 0.02 in ln V), and the shape and atoms relaxed, the pressure changes by +2.36 and −2.14 GPa, which is a bulk modulus of 113 GPa. Each 1% of volume changes a by 0.42%, b by 0.41% and c by 0.17%.", "The r²SCAN gap changes by +29 meV when squeezed and by −31 meV when stretched, so dE/d ln V is −1.50 eV and dE/dP is 13.4 meV per GPa.", "The least direct gap changes by +29 meV when squeezed and by −31 meV when stretched, so its dE/d ln V is −1.48 eV and its dE/dP is 13.2 meV per GPa.", "The remaining notes are on the crystal's structure and ground state.", "The crystal lies 22 meV per atom above another structure of this formula, one from the Materials Project in space group C2/c."]}, "run_times": {"this_property": ["r²SCAN relaxation in a fixed cell, 6 runs (16 atoms, 192 k-points): from 10 s (2 steps) to 22 s (5 steps) on 16 vCPUs (AMD EPYC), summing to 97 s.", "r²SCAN single point with band energies, 3 runs (16 atoms, 48 k-points): from 18 s (bands at 31 k-points) to 20 s (bands at 47 k-points) on 4 vCPUs (AMD EPYC), summing to 57 s.", "Together these used 30 vCPU-minutes."]}}